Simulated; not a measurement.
{"formula": "Nb2Ru3Sn2", "space_group": "R3m", "property": "piezoelectric response", "method": {"name": "r²SCAN, from the Berry phases and stresses of strained cells, the Born charges and the vibrations at Γ, at 0 K", "program": "dft", "known_error": "In our tests of r²SCAN on three crystals like wurtzite, d₃₃ was 2 to 20% from the measured one, and a soft crystal's coefficients, or those whose electrons' and atoms' parts largely cancel, can be much further off."}, "notes": ["The coefficients are the independent ones of one domain, in Voigt's notation, with x along a and y in the plane of a and b. e is for a held strain, and d for a free crystal. Both change sign in the inverted crystal.", "The values leave out spin–orbit coupling.", "The remaining notes are on the crystal's structure and ground state.", "In an intermetallic compound, boride, carbide or silicide of a transition metal, the gap in r²SCAN can be too wide as well as too narrow."], "structure": {"cell": {"a": 4.44, "c": 21.544}, "sites": [["Nb", "3a", 0, 0, 0], ["Nb", "3a", 0, 0, 0.4931], ["Ru", "3a", 0, 0, 0.1235], ["Ru", "3a", 0, 0, 0.6191], ["Ru", "3a", 0, 0, 0.8717], ["Sn", "3a", 0, 0, 0.2535], ["Sn", "3a", 0, 0, 0.7425]], "relaxed_in": "r²SCAN", "starting_structure": "a calculated one from the Open Quantum Materials Database"}, "values": {"largest_longitudinal_e_C_per_m2": 1.54, "largest_longitudinal_d_pC_per_N": 8.4, "largest_shear_d_pC_per_N": 15.8, "size_of_hydrostatic_d_pC_per_N": 0.3, "largest_longitudinal_g_mV_m_per_N": 15.3, "largest_thickness_coupling_k2_percent": 1.3, "largest_shear_thickness_coupling_k2_percent": 3.7, "largest_clamped_film_e31f_C_per_m2": 2.02, "largest_harvesting_figure_GPa": 7.6, "e_C_per_m2": {"e15": 0.38, "e22": 1.39, "e31": 0.47, "e33": -0.7}, "d_pC_per_N": {"d15": 4.6, "d22": 7.6, "d31": 2.1, "d33": -3.8}, "elastic_constants_GPa": {"C11": 333, "C12": 150, "C13": 136, "C33": 328, "C44": 87.2, "C14": 1.4}}, "ground_state": {"method": "r²SCAN", "program": "dft", "energy_above_hull_meV_per_atom": 0, "magnetic_order": "none"}, "notes_on_the_results": {"notes": ["The longitudinal e is largest in size along (x, y, z) = (0.00, 0.97, 0.23), at +1.54 C/m². Of that, +0.24 comes from the electrons with the atoms held, and +1.30 from the atoms' shifts.", "A plate's most nearly longitudinal thickness vibration has a coupling k² of up to 1.3%, with the plate's normal along (x, y, z) = (0.00, 0.97, 0.25). Along it, the static permittivity with the cell held is 59.2, and the stiffness against stretching is 329 GPa. A shear thickness vibration's k² is up to 3.7%, with the normal along a. Its motion is along (x, y, z) = (0.00, 1.00, 0.05), with an e of 1.36 C/m² in size and a stiffness at zero field of 92.0 GPa. The static permittivity along that normal is 59.6.", "In a film that its substrate holds in the plane, the transverse coefficient e₃₁,f, which is the charge on its faces for a stretch in the plane, is up to 2.02 C/m² in size, with the film's normal along (x, y, z) = (0.00, 1.00, 0.02). With that normal, e₃₁,f is −2.02 C/m² for a stretch along (x, y, z) = (1.00, 0.00, 0.00), against −0.60 for one across that. Of the −2.02, −0.34 comes from the electrons with the atoms held, and −1.68 from the atoms' shifts. The harvesting figure e₃₁,f²/ε is up to 7.6 GPa, with the normal along (x, y, z) = (0.00, 1.00, 0.02), where the film's relative permittivity is 60.4.", "In size, the largest longitudinal d is 8.4 pC/N, along (x, y, z) = (0.00, 0.97, 0.22). The largest voltage coefficient g of a plate with electrodes on its faces, which is d over the free crystal's permittivity, both along its normal, is 15.3 mV m/N, along (x, y, z) = (0.00, 0.97, 0.24). The largest shear coefficient of any cut is 15.8 pC/N in size, with the field along a, and the shear in a plane that contains the field. The hydrostatic coefficient, which is the polarisation that an equal pressure on all sides gives, is 0.3 pC/N in size. For a field along the polar axis, in whichever sense gives the larger result, the least of the three principal strain coefficients is −2.1 pC/N."]}, "run_times": {"this_property": ["r²SCAN DFPT Γ-point phonons, permittivity and Born charges with their ground state (7 atoms, 196 k-points, further k-points of its own for the field's response): 34 s on 16 vCPUs (AMD EPYC).", "r²SCAN single point with Berry-phase polarisation (7 atoms, 10×10×10 k-mesh): 29 s on 4 vCPUs (AMD EPYC).", "r²SCAN single point with Berry-phase polarisation, 4 runs (7 atoms, 10×10×10 k-mesh): 17 to 20 s each on 16 vCPUs (AMD EPYC), summing to 76 s.", "Together these used 31 vCPU-minutes."]}}